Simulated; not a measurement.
{"formula": "PdSeO4", "space_group": "C2/c", "property": "point defect", "of": {"defect": "Nd on Pd's site"}, "method": {"name": "HSE06 supercell at one k-point, with the atoms held where r²SCAN left them after a search in PBEsol, and corrected for its size, with the 4f electrons of Nd held in the core, as many as Nd³⁺ has", "program": "VASP 6.6.1, with our DFT code for the band gap and the permittivities, and pydefect 0.10.1 for the correction", "known_error": "This sort of defect wasn't checked systematically, but donors' levels deeper than 0.1 eV were 0.3 eV from measured ones on average, and anion vacancies' 0.5 eV; any level at which the 4f shell of Nd gains or loses an electron is missing, and so is any charge that needs one."}, "notes": ["Charges from +1 to −1 were calculated, in a supercell of 48 atoms whose images lie 9.9 Å apart. There, at one mean-value k-point, away from Γ, VASP relaxed ten defect structures with PBEsol, and then, with r²SCAN, the best at each charge that the defect held. A relaxation stops, often at its first step in the second functional, once it is predicted to gain under 4 meV more in the first or 8 meV in the second, and that gain is counted. One that runs out of steps may have up to 50 meV left. The size correction (after Kumagai and Oba) uses a static permittivity of 4.9 to 6.6 by axis.", "This Nd has its usual valence at a charge of +1, so at −1 the last electrons may be trapped on the host's atoms beside it. Only the nearest neighbours are listed, so longer bonds may be left out.", "In such a compound of Pd, HSE06's gap may be too wide as well as too narrow, and the levels' depths err with it.", "The remaining notes are on the crystal's structure and ground state.", "In our tests on compounds of Rh, Ir, Pd, Pt or Au with oxygen or a halogen, the gap in r²SCAN was typically 30 to 50% narrower than HSE06's, which may itself be too wide."], "caution": "Some of these results are doubtful; see the notes after them.", "values": {"host_band_gap_eV": 3.3, "stable_charges": [1, -1], "transition_levels": [{"charges": "+1/-1", "above_valence_band_eV": 1.99, "below_conduction_band_eV": 1.31}]}, "structure": {"cell": {"a": 7.961, "b": 5.883, "c": 7.925, "beta": 96.81}, "sites": [["Pd", "4c", 0.25, 0.25, 0], ["Se", "4e", 0, 0.0712, 0.25], ["O", "8f", 0.0186, 0.2311, 0.0799], ["O", "8f", 0.1766, 0.0809, 0.7827]], "relaxed_in": "r²SCAN", "starting_structure": "a calculated one from the Materials Project"}, "ground_state": {"method": "r²SCAN", "program": "our DFT code", "energy_above_hull_meV_per_atom": 77, "magnetic_order": "none"}, "notes_on_the_results": {"notes": ["VASP then ran HSE06 on three of the defect's structures and on the perfect cell, with the atoms held. Those are the states that were stable in r²SCAN or might become so, and the hybrid hasn't tested any other charge. The valence-band top is the perfect cell's highest level, moved by r²SCAN's step from its k-point to the true top, and the gap of 3.3 eV is HSE06's by our DFT code.", "As the Fermi level rises through the gap, the defect's charge goes from +1 to −1. (+1/−1) lies 1.99 eV above the valence-band top and 1.31 eV below the conduction-band bottom. It takes more than one electron at once (negative U), and there the charge 0 lies 0.49 eV higher.", "Counting from the valence-band top, the study from r²SCAN's energies, in the same gap, has (+1/−1) at 1.84 eV.", "At a charge of +1, it has 6 O at 2.30 to 2.54 Å, where Pd had 4 O at 2.02 Å, and lies 1.2 Å off the site. At a charge of −1, it has 6 O at 2.13 to 2.58 Å, where Pd had 4 O at 2.02 Å, and lies 1.1 Å off the site, and one O atom has moved 0.9 Å towards the defect's site.", "At a charge of −1, HSE06 leaves a force of 1.1 eV/Å, net of any in the perfect cell, on an atom, so that state might gain up to some tenths of an eV by relaxing.", "At a charge of 0 and −1 at least one starting structure didn't settle, or rearranged the whole cell, and is left out. The 4f electrons of Nd are held in the core, so any band edge, level or trapping that they would bring is left out.", "The remaining notes are on the crystal's structure and ground state.", "Learned potentials relaxed some other structures of this formula and put them higher, and DFT didn't calculate them, so one may still be lower."]}, "run_times": {"this_property": ["Our DFT code, r²SCAN single point (12 atoms, 48 k-points): 10 s on 4 vCPUs (Intel Xeon Platinum 8488C).", "Our DFT code, HSE06 single point with band energies (12 atoms, 48 k-points, bands at 6 k-points): 73 s on 16 vCPUs (AMD EPYC).", "Our DFT code, r²SCAN single point with band energies (12 atoms, 108 k-points, bands at 4 k-points): 9 s on 4 vCPUs (AMD EPYC).", "Our DFT code, r²SCAN DFPT Γ-point phonons, permittivity and Born charges with their ground state (12 atoms, 96 k-points, further k-points of its own for the field's response): 41 s on 16 vCPUs (Intel Xeon).", "pydefect, finite-size charge corrections, 11 runs: 2 to 3 s each on 4 vCPUs (AMD EPYC), summing to 30 s.", "Its runs, timed or not, include those on the perfect crystal, and the semilocal search for the defect's structures."]}}